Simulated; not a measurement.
{"formula": "TaW8Mo3", "space_group": "C2/m", "property": "relaxed structure and formation energy", "method": {"name": "r²SCAN", "program": "dft", "known_error": "On alloys and other crystals with few anions or none in our tests, it missed measured formation enthalpies by 0.05 eV per atom and volumes by 1.5% on average. Its competing phases and elements may have used any of our builds. Put on one zero, their energies agreed within 0.13 meV per atom in nine of ten, but about one magnetic run in fifty ended in another state."}, "notes": ["A learned potential took the relaxation's first steps, and DFT finished it. No distortion of lower symmetry was looked for, except any that an order of spins or orbitals brings, so the crystal may be unstable against one.", "The values with spin–orbit coupling rest on a further run, with no atom moved. All the others leave it out.", "The hull is built from a list of measured and predicted phases of these elements, in the same method. Most of those were relaxed by a learned potential and then loosely by DFT, which in a few left the potential's cell as it was.", "In our tests the cohesive energies of 22 transition metals missed by 0.4 eV per atom on average, and a compound carries its elements' errors in proportion.", "The states at the Fermi level are averaged over about 0.1 eV.", "A label such as W1 counts that element's sites, in the structure's order.", "The formation energy is relative to bcc Ta, bcc W and bcc Mo.", "Our list of phases has no other structure of this formula, so none was compared."], "structure": {"cell": {"a": 9.526, "b": 4.487, "c": 9.526, "beta": 109.47}, "sites": [["Ta", "2a", 0, 0, 0], ["W", "4i", 0.0829, 0, 0.7476], ["W", "4i", 0.1667, 0, 0.5009], ["W", "4i", 0.2513, 0, 0.2525], ["W", "4i", 0.3313, 0, 0.0002], ["Mo", "2d", 0, 0.5, 0.5], ["Mo", "4i", 0.4163, 0, 0.7489]], "relaxed_in": "r²SCAN", "before_relaxation": {"source": "a calculated one from the Alexandria database", "space_group": "C2/m", "cell": {"a": 9.581, "b": 4.509, "c": 9.568, "beta": 109.54}, "sites": [["Ta", "2a", 0, 0, 0], ["W", "4i", 0.0829, 0, 0.7478], ["W", "4i", 0.1667, 0, 0.5008], ["W", "4i", 0.2513, 0, 0.2524], ["W", "4i", 0.3316, 0, 0.0002], ["Mo", "2d", 0, 0.5, 0.5], ["Mo", "4i", 0.4163, 0, 0.7491]]}}, "values": {"formation_energy_eV_per_atom": -0.031, "energy_above_hull_meV_per_atom": 21, "cohesive_energy_eV_per_atom": 7.41, "band_gap_eV": 0.0, "states_at_fermi_level_per_eV_per_atom": 0.34, "unenhanced_sommerfeld_coefficient_mJ_per_K2_per_mol_of_atoms": 0.81, "density_g_per_cm3": 16.78, "volume_Å3_per_atom": 16.0, "magnetic_order": "none", "formation_energy_with_spin_orbit_eV_per_atom": -0.025, "band_gap_with_spin_orbit_eV": 0.0, "states_at_fermi_level_with_spin_orbit_per_eV_per_atom": 0.34, "dimensions_of_bonding": 3, "is_polar": false, "nearest_neighbours_Å": {"W–W": 2.72, "W–Mo": 2.73, "Ta–W": 2.76}, "neighbours": {"Ta": "10 W (4 at 2.76, 4 at 2.77 and 2 at 3.16 Å) and 4 Mo at 3.18 Å", "W1": "8 W (5 at 2.72 to 2.76 and 3 at 3.18 to 3.19 Å), 5 Mo (2 at 2.75, 2 at 3.16 and 1 at 3.17 Å) and 1 Ta at 2.77 Å", "W2": "8 W (5 at 2.72 to 2.75 and 3 at 3.15 to 3.17 Å) and 6 Mo (3 at 2.74 to 2.75 and 3 at 3.17 to 3.18 Å)", "W3": "4 Mo (1 at 2.73, 2 at 2.75 and 1 at 3.17 Å), 9 W (4 at 2.74 to 2.75 and 5 at 3.15 to 3.19 Å) and 1 Ta at 2.77 Å", "W4": "9 W (4 at 2.73 to 2.76 and 5 at 3.19 to 3.22 Å), 3 Ta (2 at 2.76 and 1 at 3.16 Å) and 2 Mo at 2.77 Å", "Mo1": "12 W (6 at 2.73 to 2.75 and 6 at 3.16 to 3.18 Å) and 2 Mo at 2.74 Å", "Mo2": "11 W (7 at 2.74 to 2.77 and 4 at 3.17 Å), 1 Mo at 2.74 Å and 2 Ta at 3.18 Å"}, "lowest_mixture_of_other_formulas": [{"formula": "W", "share_of_atoms": 0.469}, {"formula": "Ta2W3Mo4", "space_group": "P-3m1", "share_of_atoms": 0.281, "formation_energy_eV_per_atom": -0.131, "structure_is_from": "Alexandria"}, {"formula": "TaW5Mo6", "space_group": "Immm", "share_of_atoms": 0.25, "formation_energy_eV_per_atom": -0.059, "structure_is_from": "Alexandria"}], "energy_above_that_mixture_meV_per_atom": 21}, "notes_on_the_results": {"notes": ["The relaxed crystal is itself among the listed phases, one from Alexandria.", "No lower state came from starting with parallel or opposed spins."]}, "run_times": {"relaxation_and_ground_state": ["The learned potential PET-MAD, first guess at the structure, which DFT may not use (12 atoms): 12 s on 4 vCPUs (Intel Xeon).", "r²SCAN single point, 5 runs (12 atoms): from 10 s (192 k-points, light settings) to 16 s (192 k-points, spin-polarised, light settings) on 4 vCPUs, summing to 69 s.", "r²SCAN single point, 7 runs: from 8 s (12 atoms, 192 k-points, spin-polarised, light settings) to 57 s (24 atoms, 96 k-points, spin-polarised, light settings) on 16 vCPUs, summing to 2.4 min.", "r²SCAN relaxation (12 atoms, 200 k-points, 7 steps): 37 s on 4 vCPUs (AMD EPYC 9R14).", "r²SCAN relaxation (12 atoms, 540 k-points, 5 steps): 19 s on 16 vCPUs (AMD EPYC).", "r²SCAN single point with band energies (12 atoms, 240 k-points, bands at 314 k-points): 3 s on one H100 GPU.", "r²SCAN single point with density of states (12 atoms, 108 k-points, 864-point k-mesh for the density of states): 21 s on 4 vCPUs (AMD EPYC 9R45).", "r²SCAN+SOC single point with density of states (12 atoms, 108 k-points, 864-point k-mesh for the density of states): 49 s on 16 vCPUs (AMD EPYC).", "Together these used 65 vCPU-minutes and 3 s of an H100."]}}